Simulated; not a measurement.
{"series": "on bare Mo(110): HfL₄ dissociates at its bond to L", "what_changes": "the ligand L", "about": "These values are gathered from the members' own records, and the series may have further members that aren't given here. A pair of members is compared in the methods that have both. The methods disagree on it if two put it in opposite orders, each by more than any stated margin, and it's otherwise too close to tell if one is within that margin. Signs are counted likewise. A percentage is null where the mean size is within the margin. Agreement between methods doesn't show that they're right.", "quantities": [{"quantity": "the adsorption energy, in eV", "methods_and_checks": ["Plane-wave PAW DFT on slabs in the DFT code, with no zero-point terms. A learned potential proposed the structures, r²SCAN+rVV10 converged them, and any other method is a single point on those. This sort of step missed our check against measurements. Against 10 barriers from the gas to the dissociation of H₂, CH₄ and NH₃ on elemental metals, derived from experiments, r²SCAN+rVV10 was off by 0.34 eV on average (55% of their mean size), and too low in 9. Of 24 differences over 0.3 eV between those cases, r²SCAN+rVV10 had the right sign in 24, and was off by 0.26 eV (35%) on average. Most of the references are for a rigid face, where ours relaxes. That of H₂ on Ru is on the way in from the gas, where ours is a later saddle. No precursor was checked. RPBE has no dispersion term, so can put a state that dispersion binds, as it does a large adsorbed molecule, far too high. The methods' agreement is therefore also counted without it."], "members": [{"member": "Cl", "r²SCAN+rVV10": -3.23, "rev-vdW-DF2": -2.88, "RPBE": -0.99}, {"member": "NMe₂", "note": "Its own record lists a doubt. Its path starts with one bond already parted, for which no saddle was located.", "r²SCAN+rVV10": -3.72, "rev-vdW-DF2": -3.24, "RPBE": -0.08}], "agreement": {"margin": 0.03, "all methods but RPBE": {"on_each_member's_sign": {"agree": 2, "disagree": 0}, "on_each_pair's_order": {"agree": 1, "disagree": 0}}, "all methods": {"on_each_member's_sign": {"agree": 2, "disagree": 0}, "on_each_pair's_order": {"agree": 0, "disagree": 1}}, "rev-vdW-DF2 against r²SCAN+rVV10": {"on_each_member's_sign": {"agree": 2, "disagree": 0}, "on_each_pair's_order": {"agree": 1, "disagree": 0}, "mean_difference": 0.415, "mean_absolute_difference_as_percent_of_the_mean_size": 11.9, "mean_absolute_difference_in_changes_between_members_as_percent_of_their_mean_size": 26.5}, "RPBE against r²SCAN+rVV10": {"on_each_member's_sign": {"agree": 2, "disagree": 0}, "on_each_pair's_order": {"agree": 0, "disagree": 1}, "mean_difference": 2.94, "mean_absolute_difference_as_percent_of_the_mean_size": 84.6, "mean_absolute_difference_in_changes_between_members_as_percent_of_their_mean_size": 285.7}}}, {"quantity": "the reaction energy, in eV", "methods_and_checks": ["Plane-wave PAW DFT on slabs in the DFT code, with no zero-point terms. A learned potential proposed the structures, r²SCAN+rVV10 converged them, and any other method is a single point on those. This sort of step missed our check against measurements. Against 10 barriers from the gas to the dissociation of H₂, CH₄ and NH₃ on elemental metals, derived from experiments, r²SCAN+rVV10 was off by 0.34 eV on average (55% of their mean size), and too low in 9. Of 24 differences over 0.3 eV between those cases, r²SCAN+rVV10 had the right sign in 24, and was off by 0.26 eV (35%) on average. Most of the references are for a rigid face, where ours relaxes. That of H₂ on Ru is on the way in from the gas, where ours is a later saddle. No precursor was checked. RPBE has no dispersion term, so can put a state that dispersion binds, as it does a large adsorbed molecule, far too high. The methods' agreement is therefore also counted without it."], "members": [{"member": "Cl", "r²SCAN+rVV10": -3.23, "rev-vdW-DF2": -2.9, "RPBE": -1.31}, {"member": "NMe₂", "note": "Its own record lists a doubt.", "r²SCAN+rVV10": -3.84, "rev-vdW-DF2": -3.37, "RPBE": -0.17}], "agreement": {"margin": 0.03, "all methods but RPBE": {"on_each_member's_sign": {"agree": 2, "disagree": 0}, "on_each_pair's_order": {"agree": 1, "disagree": 0}}, "all methods": {"on_each_member's_sign": {"agree": 2, "disagree": 0}, "on_each_pair's_order": {"agree": 0, "disagree": 1}}, "rev-vdW-DF2 against r²SCAN+rVV10": {"on_each_member's_sign": {"agree": 2, "disagree": 0}, "on_each_pair's_order": {"agree": 1, "disagree": 0}, "mean_difference": 0.4, "mean_absolute_difference_as_percent_of_the_mean_size": 11.3, "mean_absolute_difference_in_changes_between_members_as_percent_of_their_mean_size": 23.0}, "RPBE against r²SCAN+rVV10": {"on_each_member's_sign": {"agree": 2, "disagree": 0}, "on_each_pair's_order": {"agree": 0, "disagree": 1}, "mean_difference": 2.79, "mean_absolute_difference_as_percent_of_the_mean_size": 79.1, "mean_absolute_difference_in_changes_between_members_as_percent_of_their_mean_size": 286.9}}}]}